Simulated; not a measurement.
{"formula": "Ba2PdBi3", "space_group": "Pmm2", "property": "electric field gradients and quadrupole couplings", "method": {"name": "r²SCAN+rVV10", "program": "our DFT code", "known_error": "In our tests on 74 crystals, 83 quadrupole couplings of various elements lay typically 10% from the measured ones, and within 25% four times in five, though small ones can be far off."}, "notes": ["The gradients are for atoms at rest. Vzz is the tensor's principal value of largest size. A coupling is the size of eQVzz/h, for the isotope's tabulated quadrupole moment Q (Stone, IAEA, INDC(NDS)-0833, 2021, and for Bi arXiv:2503.19488). A site's number counts its element's sites in the structure's order. The gradients are calculated with harder PAW data than usual, which can change the gradients at elements other than Bi by about a tenth.", "Spin–orbit coupling is left out, which can move the gradients at and beside Bi. In our tests it moved some heavy elements' by next to nothing, and Bi's in Bi₂Se₃ by over half.", "The gradient at Pd is what is left of large parts that cancel. In our repeats of gradients over 0.3 × 10²¹ V/m² that passed our other checks, our DFT code's and VASP's sizes differed by over a quarter at 3 of 36 sites of Pd and 12 of 55 of Pt."], "caution": "Some of these results are doubtful; see the notes after them.", "values": {"sites": {"Ba1": {"Vzz_1e21_V_per_m2": -1.13, "asymmetry": 0.05, "isotope": "137Ba", "quadrupole_coupling_size_MHz": 6.47, "highest_NQR_line_MHz": 3.24}, "Ba2": {"Vzz_1e21_V_per_m2": -2.79, "asymmetry": 0.04, "isotope": "137Ba", "quadrupole_coupling_size_MHz": 15.9, "highest_NQR_line_MHz": 7.97}, "Pd": {"Vzz_1e21_V_per_m2": -8.32, "asymmetry": 0.55, "isotope": "105Pd", "quadrupole_coupling_size_MHz": 133, "highest_NQR_line_MHz": 37.9}, "Bi1": {"Vzz_1e21_V_per_m2": -57.2, "asymmetry": 0.14, "Vzz_axis": "along a", "isotope": "209Bi", "quadrupole_coupling_size_MHz": 584, "highest_NQR_line_MHz": 97.1}, "Bi2": {"Vzz_1e21_V_per_m2": 34.6, "asymmetry": 0.01, "Vzz_axis": "along c", "isotope": "209Bi", "quadrupole_coupling_size_MHz": 353, "highest_NQR_line_MHz": 58.9}, "Bi3": {"Vzz_1e21_V_per_m2": -61.8, "asymmetry": 0.12, "Vzz_axis": "along a", "isotope": "209Bi", "quadrupole_coupling_size_MHz": 630, "highest_NQR_line_MHz": 105}}}, "structure": {"cell": {"a": 4.799, "b": 4.999, "c": 8.781}, "sites": [["Ba", "1a", 0, 0, 0], ["Ba", "1b", 0, 0.5, 0.4835], ["Pd", "1c", 0.5, 0, 0.301], ["Bi", "1c", 0.5, 0, 0.6093], ["Bi", "1d", 0.5, 0.5, 0.1845], ["Bi", "1d", 0.5, 0.5, 0.8193]], "relaxed_in": "r²SCAN+rVV10", "starting_structure": "a calculated one from the Alexandria database"}, "ground_state": {"method": "r²SCAN+rVV10", "program": "our DFT code", "energy_above_hull_meV_per_atom": 82, "magnetic_order": "none"}, "notes_on_the_results": {"notes": ["By Löwdin's projections, Bi1's p orbital along the axis of Vzz holds 1.34 electrons, and the two across it 1.03 each on average; Bi2's p orbital along the axis of Vzz holds 1.08 electrons, and the two across it 1.27 each on average; Bi3's p orbital along the axis of Vzz holds 1.35 electrons, and the two across it 1.01 each on average. These counts move charge from anions to cations, so they compare only between sites with like neighbours, and to about 0.03 electron. In our tests such counts followed large changes of a gradient, but not always those of about 10%.", "At Ba1, Ba2 and Pd, a coarser mesh of k-points may change the gradient by up to a quarter, or by 0.04 × 10²¹ V/m² where it is small."]}, "run_times": {"this_property": ["Our DFT code, r²SCAN+rVV10 single point with electric field gradients, 2 runs (6 atoms, 800 eV cutoff): 55 s (900 k-points) and 71 s (2,002 k-points) on 16 vCPUs (AMD EPYC).", "Our DFT code, r²SCAN+rVV10 single point (6 atoms, 392 k-points): 41 s on 4 vCPUs (AMD EPYC).", "Together these used 36 vCPU-minutes."]}}